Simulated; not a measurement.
{"formula": "Ba2NdMoO6", "space_group": "P-1", "property": "surface energy and band edges", "of": {"face": "(1 0 0)", "termination": "half a plane of Nd, with O at 1.08 Å beneath it as cut"}, "method": {"name": "r²SCAN+U (U = 2.7 eV on Mo) on a slab", "program": "our DFT code", "known_error": "Magnets with a gap are untested, and on ten faces of other crystals ionisation energies were on average 0.8 eV too low in r²SCAN and 0.4 eV off in HSE06, and up to 1.7 and 1.1 too low. No slab in those tests had a U."}, "notes": ["The slab was started in the crystal's magnetic order, and no other was tried at the face.", "The band edges are the crystal's own, and leave out the face's states in the gap.", "The moments are sizes, for each element's outermost atoms, however deep those lie. Each is within a sphere whose radius is about 0.4 of its atom's shortest bond, so a change in that bond at the face changes the value by that alone.", "The cut leaves half of one plane on each side, and a face that ends in a whole plane can have very different values.", "The cut breaks 19.0 Ba–O (2.75 to 3.28 Å) and 9.5 Nd–O (2.33 to 2.36 Å) bonds per nm², for the two new faces together.", "The band edges leave out the 4f levels of Nd, which may really lie in the gap and set the ionisation energy or the affinity.", "The slab is bare and stoichiometric. A learned potential (PET-OMat) chose its cut and starting positions, from which r²SCAN+U relaxed it, with its middle held. A reconstruction may have been missed.", "The remaining notes are on the crystal's structure and ground state.", "The crystal's structure is within 0.1 Å of space group C2/m.", "Nd is calculated as trivalent, with its 4f electrons held in the core, so their moment and levels are left out. Its PAW file is pslibrary's, regenerated with an added f projector that was set by agreement with VASP.", "The gap in r²SCAN+U may be too narrow, but a U on Mo or W can also open a gap in a crystal that is really a metal.", "r²SCAN+U can choose the wrong magnetic order, or give one to a crystal that really has none.", "A U can give moments to a compound with one d electron that really has none, as it does the metal SrVO₃, and VO₂, whose ions really pair."], "caution": "Some of these results are doubtful; see the notes after them.", "values": {"surface_energy_J_per_m2": 1.2, "ionisation_energy_eV": 1.48, "electron_affinity_eV": 0.54, "gap_at_face_eV": 0.5, "empty_surface_states_below_conduction_bottom_eV": 0.44, "tensile_surface_stress_averaged_over_directions_N_per_m": 0.4, "outer_atoms_move_out_from_slab_middle_A": {"Nd": -0.14}, "moment_within_spheres_of_topmost_atoms_μB": {"Mo": 0.46}, "their_moment_within_spheres_in_the_crystal_μB": {"Mo": 0.52}}, "structure": {"cell": {"a": 6.042, "b": 6.007, "c": 6.081, "alpha": 59.7, "beta": 59.82, "gamma": 88.65}, "sites": [["Ba", "2i", 0.2591, 0.7552, 0.4929], ["Nd", "1a", 0, 0, 0], ["Mo", "1e", 0.5, 0.5, 0], ["O", "2i", 0.2177, 0.6636, 0.055], ["O", "2i", 0.3013, 0.2394, 0.4643], ["O", "2i", 0.3039, 0.2341, -0.0021]], "relaxed_in": "r²SCAN+U (U = 2.7 eV on Mo)", "starting_structure": "a measured one from the Crystallography Open Database", "slab": {"atoms": 100, "thickness_A": 24.8, "surface_cell": {"a": 6.02, "b": 10.48, "gamma": 90.8}}}, "ground_state": {"method": "r²SCAN+U", "program": "our DFT code", "energy_above_hull_meV_per_atom": 4, "magnetic_order_without_4f_moments": "antiferromagnetic"}, "notes_on_the_results": {"notes": ["Those differ slightly, which adds to the error of any difference between the runs, and can by itself fail a check.", "The ionisation energy lies outside the usual range, so it may be wrong.", "The lowest of the face's empty states lies only 0.98 eV under the vacuum level, and so may reach well outside the face.", "A calculation of the band edges in HSE06 failed.", "The surface stress isn't converged with thickness: a thinner slab gives 0.6 N/m.", "In the slab's middle, the orbitals that have a U started from the crystal's own filling. Near its faces they went on from a thinner slab's, which had started from that too. The free atoms were slightly shaken. Some or all of the outer Mo ions ended in another filling than the crystal's. The outer ions' other fillings weren't searched, and one may lie lower.", "Another cut of this face, which the learned potential puts about as low or lower, wasn't calculated to the end or failed a check."]}, "run_times": {"this_property": ["The learned potential PET-OMat, first guess at the structure, which DFT may not use (20 atoms): 7 s on 4 vCPUs (Intel Xeon).", "The learned potential PET-OMat, screening and relaxations of candidate slabs, 4 runs (at most 96 atoms): from 1.9 min (1 face) to 5.3 min (12 faces) on 16 vCPUs (AMD EPYC), summing to 12 min.", "Our DFT code, r²SCAN+U relaxation in a fixed cell, 8 runs (spin-polarised): from 78 s (20 atoms, 105 k-points, 6 steps) to 14 min (100 atoms, 12 k-points, cell with vacuum, 8 steps) on 16 vCPUs (AMD EPYC), summing to 46 min.", "Our DFT code, r²SCAN+U single point, 16 runs (spin-polarised): from 21 s (20 atoms, 105 k-points) to 24 min (100 atoms, 15 k-points, cell with vacuum) on 16 vCPUs (AMD EPYC), summing to 70 min.", "Our DFT code, r²SCAN+U single point, 2 runs (100 atoms, 54 k-points, spin-polarised, cell with vacuum): 25 to 41 min each on 32 vCPUs.", "Our DFT code, r²SCAN+U single point with band energies, 5 runs (spin-polarised): from 10 s (20 atoms, 24 k-points, bands at 1 k-point) to 8.3 min (100 atoms, 15 k-points, bands at 17 k-points, cell with vacuum) on 16 vCPUs (AMD EPYC), summing to 20 min.", "Our DFT code, HSE06 single point with band energies, 2 runs (20 atoms, 24 k-points, bands at 3 k-points, spin-polarised): 5.0 to 6.9 min each on 16 vCPUs (AMD EPYC).", "Our DFT code, PBEsol+U single point, 2 runs (20 atoms, 8 k-points, spin-polarised): 12 to 13 s each on 4 vCPUs (AMD EPYC).", "Our DFT code, PBEsol+U search for the lowest filling of the orbitals (20 atoms, 8 k-points, spin-polarised, light settings): 62 s on 4 vCPUs (AMD EPYC).", "Our DFT code, HSE06 single point (40 atoms, 6 k-points, spin-polarised, cell with vacuum): 55 min on 16 vCPUs (AMD EPYC).", "Our DFT code, r²SCAN+U relaxation in a fixed cell (60 atoms, 12 k-points, spin-polarised, cell with vacuum, 13 steps): 73 min on 16 vCPUs (AMD EPYC).", "Our DFT code, HSE06 single point, unfinished, 2 runs (60 atoms, 6 k-points, spin-polarised, cell with vacuum): 5.0 h each on 16 vCPUs (AMD EPYC).", "Together these used 272 vCPU-hours.", "These runs were for 5 cuts of its faces together."]}}